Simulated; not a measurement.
{"formula": "Pd2CuAu6", "space_group": "C2/m", "property": "Bader charges", "method": {"name": "r²SCAN, with Bader's analysis of the density", "program": "our DFT code", "known_error": "In our tests on over 100 crystals, our DFT code's and VASP's mean charges of an element differed by 0.01 e in the median, and by about 0.3 e at most, in perchlorates, where our DFT code's match a calculation with all the electrons."}, "notes": ["Sites are numbered by element in the order of the structure's list, and are given only where an element's atoms differ by 0.05 e or more.", "A Bader charge is not an oxidation state: in a salt it's usually smaller, and in an alloy it also counts how the atoms share the space.", "Our own script averages the atoms' charges, and gives any maximum of the density on a bond between two like atoms of a non-metal or metalloid to those atoms.", "Electrons between the atoms, as in an electride, count as an atom's unless the density has a maximum there.", "The values leave out spin–orbit coupling."], "structure": {"cell": {"a": 7.483, "b": 4.802, "c": 8.358, "beta": 99.3}, "sites": [["Pd", "4i", 0.3324, 0, 0.5586], ["Cu", "2a", 0, 0, 0], ["Au", "4i", -0.0002, 0, 0.3316], ["Au", "4i", 0.3304, 0, 0.2271], ["Au", "4i", 0.333, 0, 0.8956]], "relaxed_in": "r²SCAN", "starting_structure": "a calculated one from the Alexandria database"}, "values": {"mean_charges_e": {"Pd": 0.06, "Cu": 0.44, "Au": -0.09}, "charges_of_unlike_sites_e": {"Au1": -0.09, "Au2": -0.06, "Au3": -0.13}, "mean_basin_volumes_Å3": {"Pd": 15.4, "Cu": 11.6, "Au": 17.6}}, "ground_state": {"method": "r²SCAN", "program": "our DFT code", "energy_above_hull_meV_per_atom": 51, "magnetic_order": "none"}, "run_times": {"this_property": ["Our DFT code, r²SCAN single point with Bader charges (9 atoms, 605 k-points): 18 s on 16 vCPUs (AMD EPYC)."]}}